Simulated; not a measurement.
{"series": "Core levels after adsorption of ammonia and the methylamines on α-cristobalite SiO₂(101) with 4.9 single silanols per nm²", "what_changes": "the number of methyl groups", "about": "These values are gathered from the members' own records, and the series may have further members that aren't given here. A pair of members is compared in the methods that have both. The methods disagree on it if two put it in opposite orders, each by more than any stated margin, and it's otherwise too close to tell if one is within that margin. Signs are counted likewise. A percentage is null where the mean size is within the margin. Agreement between methods doesn't show that they're right.", "quantities": [{"quantity": "N 1s binding energy from the clean face's vacuum level, in eV", "methods_and_checks": ["Plane-wave PAW DFT in VASP 6.6.1, as the difference of total energies with and without a core hole, corrected on a surface for the hole's periodic images. Each functional takes the same structure, which r²SCAN+rVV10 in our DFT code relaxed, mostly from a learned potential's proposal. Each element's binding energies are tied to one measured line, so the functionals' agreement on their size shows little, and it's their changes between members that test them. The runs have a frozen core, and on our test molecules r²SCAN's 2p shifts of Al, Si, P and S were on average 6 to 7% larger than all-electron PySCF's, by up to 0.6 eV, and some metals' were off by as large a share or more. A small shift whose initial- and final-state parts nearly cancel can be off by a larger one. A member with unlike atoms of an element gives the sort that its note names. Unless the quantity names an element, that atom can be of another element from one member to the next, as the one that binds comes first. Outside metals each face has its own zero, its vacuum level, so a change of binding energy between faces includes that of their potentials, and spectra wouldn't show it as it stands. Members can differ in their site and coverage, and their own records have the known errors."], "members": [{"member": "NH3", "note": "1s of N in NH3 (which has no bond to the surface), bonded to 3 H; its sort is unchecked against measurements", "r²SCAN": 405.84, "HSE06": 405.85, "PBEsol": 405.8}, {"member": "MeNH2", "note": "1s of N in MeNH2 (which has no bond to the surface), bonded to 2 H and C; its sort is unchecked against measurements", "r²SCAN": 405.57, "HSE06": 405.59, "PBEsol": 405.59}, {"member": "HNMe2", "note": "1s of N in HNMe2 (which has no bond to the surface), bonded to H and 2 C; its sort is unchecked against measurements", "r²SCAN": 405.21, "HSE06": 405.25, "PBEsol": 405.29}, {"member": "NMe3", "note": "1s of N in NMe3 (which has no bond to the surface), bonded to 3 C; its sort is unchecked against measurements", "r²SCAN": 405.62, "HSE06": 405.64, "PBEsol": 405.75}], "agreement": {"margin": 0.1, "all methods": {"on_each_member's_sign": {"agree": 4, "disagree": 0}, "on_each_pair's_order": {"agree": 4, "disagree": 0, "too_close_to_tell": 2}}, "HSE06 against r²SCAN": {"on_each_member's_sign": {"agree": 4, "disagree": 0}, "on_each_pair's_order": {"agree": 5, "disagree": 0, "too_close_to_tell": 1}, "mean_difference": 0.0225, "mean_absolute_difference_as_percent_of_the_mean_size": 0.0, "mean_absolute_difference_in_changes_between_members_as_percent_of_their_mean_size": 4.6}, "PBEsol against r²SCAN": {"on_each_member's_sign": {"agree": 4, "disagree": 0}, "on_each_pair's_order": {"agree": 4, "disagree": 0, "too_close_to_tell": 2}, "mean_difference": 0.0475, "mean_absolute_difference_as_percent_of_the_mean_size": 0.0, "mean_absolute_difference_in_changes_between_members_as_percent_of_their_mean_size": 29.4}}}, {"quantity": "shift of the named atom's line from the free molecule's, in eV", "methods_and_checks": ["Plane-wave PAW DFT in VASP 6.6.1, as the difference of total energies with and without a core hole, corrected on a surface for the hole's periodic images. Each functional takes the same structure, which r²SCAN+rVV10 in our DFT code relaxed, mostly from a learned potential's proposal. Each element's binding energies are tied to one measured line, so the functionals' agreement on their size shows little, and it's their changes between members that test them. The runs have a frozen core, and on our test molecules r²SCAN's 2p shifts of Al, Si, P and S were on average 6 to 7% larger than all-electron PySCF's, by up to 0.6 eV, and some metals' were off by as large a share or more. A small shift whose initial- and final-state parts nearly cancel can be off by a larger one. A member with unlike atoms of an element gives the sort that its note names. Unless the quantity names an element, that atom can be of another element from one member to the next, as the one that binds comes first. Outside metals each face has its own zero, its vacuum level, so a change of binding energy between faces includes that of their potentials, and spectra wouldn't show it as it stands. Members can differ in their site and coverage, and their own records have the known errors."], "members": [{"member": "NH3", "note": "1s of N in NH3 (which has no bond to the surface), bonded to 3 H; counted from free NH3's N bonded to 3 H; its sort is unchecked against measurements", "r²SCAN": 0.32, "HSE06": 0.33, "PBEsol": 0.28}, {"member": "MeNH2", "note": "1s of N in MeNH2 (which has no bond to the surface), bonded to 2 H and C; counted from free MeNH2's N bonded to 2 H and C; its sort is unchecked against measurements", "r²SCAN": 0.47, "HSE06": 0.48, "PBEsol": 0.44}, {"member": "HNMe2", "note": "1s of N in HNMe2 (which has no bond to the surface), bonded to H and 2 C; counted from free HNMe2's N bonded to H and 2 C; its sort is unchecked against measurements", "r²SCAN": 0.35, "HSE06": 0.37, "PBEsol": 0.33}, {"member": "NMe3", "note": "1s of N in NMe3 (which has no bond to the surface), bonded to 3 C; counted from free NMe3's N bonded to 3 C; its sort is unchecked against measurements", "r²SCAN": 0.86, "HSE06": 0.86, "PBEsol": 0.84}], "agreement": {"margin": 0.1, "all methods": {"on_each_member's_sign": {"agree": 4, "disagree": 0}, "on_each_pair's_order": {"agree": 5, "disagree": 0, "too_close_to_tell": 1}}, "HSE06 against r²SCAN": {"on_each_member's_sign": {"agree": 4, "disagree": 0}, "on_each_pair's_order": {"agree": 5, "disagree": 0, "too_close_to_tell": 1}, "mean_difference": 0.01, "mean_absolute_difference_as_percent_of_the_mean_size": 2.0, "mean_absolute_difference_in_changes_between_members_as_percent_of_their_mean_size": 3.4}, "PBEsol against r²SCAN": {"on_each_member's_sign": {"agree": 4, "disagree": 0}, "on_each_pair's_order": {"agree": 5, "disagree": 0, "too_close_to_tell": 1}, "mean_difference": -0.0275, "mean_absolute_difference_as_percent_of_the_mean_size": 5.5, "mean_absolute_difference_in_changes_between_members_as_percent_of_their_mean_size": 4.0}}}, {"quantity": "C 1s binding energy from the clean face's vacuum level, in eV", "methods_and_checks": ["Plane-wave PAW DFT in VASP 6.6.1, as the difference of total energies with and without a core hole, corrected on a surface for the hole's periodic images. Each functional takes the same structure, which r²SCAN+rVV10 in our DFT code relaxed, mostly from a learned potential's proposal. Each element's binding energies are tied to one measured line, so the functionals' agreement on their size shows little, and it's their changes between members that test them. The runs have a frozen core, and on our test molecules r²SCAN's 2p shifts of Al, Si, P and S were on average 6 to 7% larger than all-electron PySCF's, by up to 0.6 eV, and some metals' were off by as large a share or more. A small shift whose initial- and final-state parts nearly cancel can be off by a larger one. A member with unlike atoms of an element gives the sort that its note names. Unless the quantity names an element, that atom can be of another element from one member to the next, as the one that binds comes first. Outside metals each face has its own zero, its vacuum level, so a change of binding energy between faces includes that of their potentials, and spectra wouldn't show it as it stands. Members can differ in their site and coverage, and their own records have the known errors."], "members": [{"member": "MeNH2", "note": "1s of C in MeNH2 (which has no bond to the surface), bonded to 3 H and N; its sort is unchecked against measurements", "r²SCAN": 291.58, "HSE06": 291.58, "PBEsol": 291.52}, {"member": "HNMe2", "note": "1s of C in HNMe2 (which has no bond to the surface), bonded to 3 H and N; its sort is unchecked against measurements", "r²SCAN": 291.32, "HSE06": 291.34, "PBEsol": 291.28}, {"member": "NMe3", "note": "1s of C in NMe3 (which has no bond to the surface), bonded to 3 H and N; its sort is unchecked against measurements", "r²SCAN": 291.6, "HSE06": 291.61, "PBEsol": 291.55}], "agreement": {"margin": 0.1, "all methods": {"on_each_member's_sign": {"agree": 3, "disagree": 0}, "on_each_pair's_order": {"agree": 2, "disagree": 0, "too_close_to_tell": 1}}, "HSE06 against r²SCAN": {"on_each_member's_sign": {"agree": 3, "disagree": 0}, "on_each_pair's_order": {"agree": 2, "disagree": 0, "too_close_to_tell": 1}, "mean_difference": 0.01, "mean_absolute_difference_as_percent_of_the_mean_size": 0.0, "mean_absolute_difference_in_changes_between_members_as_percent_of_their_mean_size": 7.1}, "PBEsol against r²SCAN": {"on_each_member's_sign": {"agree": 3, "disagree": 0}, "on_each_pair's_order": {"agree": 2, "disagree": 0, "too_close_to_tell": 1}, "mean_difference": -0.05, "mean_absolute_difference_as_percent_of_the_mean_size": 0.0, "mean_absolute_difference_in_changes_between_members_as_percent_of_their_mean_size": 7.1}}}]}